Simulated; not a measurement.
{"formula": "Ca7TaSi2N9", "space_group": "P2_1/m", "property": "spin–orbit splittings at the band edges", "method": {"name": "r²SCAN with spin–orbit coupling", "program": "dft", "known_error": "In our tests on 11 semiconductors with no atom heavier than tellurium, r²SCAN's split-off energies were typically 5% under the measured ones (in Carrier and Wei, arXiv:cond-mat/0403409), while its gaps are usually too narrow, and its spin splittings have had only one test against measurement (Sakano et al., arXiv:1205.3005)."}, "notes": ["The bands, and so the gap, were made self-consistent with spin–orbit coupling, with no atom moved.", "The crystal has an inversion, which with time reversal keeps every level twofold, so no band's spins are split.", "Coordinates of k are in the reciprocal axes of the conventional cell.", "The remaining notes are on the crystal's structure and ground state.", "The gap in r²SCAN is typically 20 to 30% too narrow, by our tests."], "structure": {"cell": {"a": 6.024, "b": 9.882, "c": 8.957, "beta": 91.92}, "sites": [["Ca", "2e", 0.091, 0.25, 0.1994], ["Ca", "4f", 0.0683, 0.5775, 0.1694], ["Ca", "4f", 0.2481, 0.0784, 0.505], ["Ca", "4f", 0.4318, 0.5569, 0.8339], ["Ta", "2e", 0.7202, 0.25, 0.4395], ["Si", "2e", 0.3235, 0.25, 0.9378], ["Si", "2e", 0.5415, 0.25, 0.7225], ["N", "2e", 0.2474, 0.25, 0.7407], ["N", "2e", 0.443, 0.25, 0.3331], ["N", "2e", 0.6198, 0.25, 0.9157], ["N", "4f", 0.1158, 0.5987, 0.6572], ["N", "4f", 0.2325, 0.1005, 0.0178], ["N", "4f", 0.3645, 0.6109, 0.371]], "relaxed_in": "r²SCAN", "starting_structure": "a guess, made by putting other elements into another crystal's structure, and relaxing or resizing it with learned potentials"}, "values": {"r²SCAN_gap_without_the_coupling_eV": 2.54, "r²SCAN_gap_with_the_coupling_eV": 2.54, "valence_top_at": "near k = (0.19, 0, 0.19)", "conduction_bottom_at": "Γ", "valence_spin_splitting_meV": 0, "valence_spin_splitting_coefficient_α_eV_Å": 0, "conduction_spin_splitting_meV": 0, "conduction_spin_splitting_coefficient_α_eV_Å": 0}, "ground_state": {"method": "r²SCAN", "program": "dft", "energy_above_hull_meV_per_atom": 0, "magnetic_order": "none"}, "notes_on_the_results": {"notes": ["Without the coupling, neither edge is a threefold level that lies clear of the other bands, so no split-off energy is given."]}, "run_times": {"this_property": ["r²SCAN+SOC single point with band energies (38 atoms, 24 k-points, with a search for the band edges over many further k-points): 59 s on 16 vCPUs (AMD EPYC)."]}}